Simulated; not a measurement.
{"formula": "BaNi4In6", "space_group": "I-42m", "property": "optical response and colour of a metal", "method": {"name": "r²SCAN", "program": "dft", "known_error": "In our tests on 21 metals, its reflectance near 633 nm missed the measured one by 4 percentage points in the median, but by 19 to 28 in copper, TiN and AuAl₂, and in an earlier test by 38 in VN."}, "notes": ["The spectrum is that of independent particles, without local fields or spin–orbit coupling. The free electrons' damping isn't calculated, but taken as 0.1 eV. The transitions between bands are smeared by 0.1 eV, and their lifetimes, which would smooth peaks and dips, are left out.", "A reflectance is a flat surface's at normal incidence, and the colour is that of its mirror reflection in daylight. They and ε are means over polarisations. The film is free-standing and has that mean ε, and the sunlight is AM1.5G. The sphere is far smaller than the wavelength, and a value for a range is a mean over photon energy.", "The lowest plasmon is taken as the first energy at which ε₁ rises through zero with an ε₂ under 2, or under 5 if that zero is sharp. The strongest peak of energy loss can lie far higher. Over 8 eV ε₁ often grazes zero, so the plasmon can be many eV wide, and another zero could have counted. Its energy hasn't been tested against measurement."], "structure": {"cell": {"a": 6.814, "c": 9.587}, "sites": [["Ba", "2a", 0, 0, 0], ["Ni", "8i", 0.1534, 0.1534, 0.4241], ["In", "4c", 0, 0.5, 0], ["In", "8i", 0.1868, 0.1868, 0.7056]], "relaxed_in": "r²SCAN", "starting_structure": "a guess, made by putting other elements into a known structure and scaling its cell"}, "values": {"unscreened_plasma_energy_of_free_electrons_eV": 1.53, "least_unscreened_plasma_energy_over_polarisations_eV": 1.37, "polarisation_of_plasmon_and_onset": "across c", "lowest_plasmon_eV": 11.69, "interband_onset_eV": null, "reflectance_percent": {"450 nm": 56, "550 nm": 58, "633 nm": 58, "650 nm": 58}, "permittivity_at_633_nm": {"ε1": 2.0, "ε2": 28}, "interband_ε2": {"0.5 eV": 22, "0.75 eV": 25, "1 eV": 36, "1.25 eV": 39, "1.5 eV": 34, "2 eV": 27, "3 eV": 16, "5 eV": 6.3}, "colour_CIELAB": {"L*": 81, "a*": 0, "b*": 1, "C*": 1}, "sunlight_absorbed_by_an_opaque_piece_percent": 42, "daylight_through_a_10_nm_film_percent": 17, "width_of_hyperbolic_range_eV": 0.0, "absorption_of_a_small_sphere_in_water_um2_per_um3": {"400 to 700 nm": 12, "700 to 1350 nm": 3.3}, "mean_interband_ε2_from_800_to_2500_nm": 32}, "ground_state": {"method": "r²SCAN", "program": "dft", "energy_above_hull_meV_per_atom": 83, "magnetic_order": "none"}, "notes_on_the_results": {"notes": ["The free electrons' plasma energy is 1.53 eV (1.6 across c and 1.4 along c). The plasmon is given for light polarised across c, where the crystal conducts best. That polarisation's ε₁ first rises through zero at 0.13 eV, but with an ε₂ of 175 that is too damped to count as a plasmon. The lowest zero that is sharp, or has little loss, is the plasmon at 11.69 eV.", "Up to 8 eV, the mean ε₂ of the transitions between bands has a local peak of 43 at 1.2 eV. For light polarised across c, the ε₂ of the transitions between bands is already over 1 at 0.3 eV, the lowest energy that is looked at, so no onset is given. A clear window, in which it stays under 1 just above the plasmon, is looked for only where the plasmon lies under 5 eV.", "At 633 nm, by axis, ε is −0.18 + 29i across c and 6.4 + 25i along c. Depending on the polarisation, it reflects 60% across c and 54% along c, a contrast of 6 points.", "The absorption of a small sphere of it in water has no strong, clear peak between 0.5 and 5 eV, but rises to 85 μm² per μm³ by 5 eV. The sphere's plasmon needs ε₁ near −3.5 and a small ε₂.", "From 1.91 eV to 2.69 eV, ε₁ is negative for one polarisation and positive for another. But to count as hyperbolic it has to be larger in size than ε₂ in both, and no such range is 0.05 eV wide. Within that stretch it comes nearest at 2.26 eV, where ε is −2.9 + 24i across c and 3.2 + 25i along c."]}, "run_times": {"this_property": ["r²SCAN single point with independent-particle optics (11 atoms, 7×7×7 k-mesh, 170 bands, k·p interpolation between the k-points): 1.8 min on 4 vCPUs (AMD EPYC)."]}}